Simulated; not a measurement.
{"formula": "NdSF", "space_group": "P4/nmm", "property": "point defect", "of": {"defect": "S on F's site"}, "method": {"name": "HSE06 supercell at one k-point, with the atoms held where r²SCAN left them after a search in PBEsol, and corrected for its size", "program": "VASP 6.6.1, with our DFT code for the band gap and the permittivities, and pydefect 0.10.1 for the correction"}, "notes": ["Charges from +1 to −1 were calculated, in a supercell of 48 atoms whose images lie 10.5 Å apart. There, at one mean-value k-point, away from Γ, VASP relaxed eight defect structures with PBEsol, and then, with r²SCAN, the best at each charge that the defect held. A relaxation stops, often at its first step in the second functional, once it is predicted to gain under 4 meV more in the first or 8 meV in the second, and that gain is counted. One that runs out of steps may have up to 50 meV left. The size correction (after Kumagai and Oba) uses a static permittivity of 13.6 to 15.6 by axis.", "Only the nearest neighbours are listed, so longer bonds may be left out.", "The remaining notes are on the crystal's structure and ground state.", "Nd is calculated as trivalent, with its 4f electrons held in the core, so their moment and levels are left out. Its PAW file is pslibrary's, regenerated with an added f projector that was set by agreement with VASP.", "The gap in r²SCAN is typically 20 to 30% too narrow, by our tests."], "structure": {"origin_choice": 2, "cell": {"a": 3.946, "c": 6.935}, "sites": [["Nd", "2c", 0.25, 0.25, 0.2281], ["S", "2c", 0.25, 0.25, 0.6487], ["F", "2a", 0.75, 0.25, 0]], "relaxed_in": "r²SCAN", "starting_structure": "a measured one from the Crystallography Open Database"}, "values": {"host_band_gap_eV": 2.16, "stable_charges": [1, -1], "transition_levels": [{"charges": "+1/-1", "above_valence_band_eV": 1.03, "below_conduction_band_eV": 1.13}]}, "ground_state": {"method": "r²SCAN", "program": "our DFT code", "energy_above_hull_meV_per_atom": 0, "magnetic_order_without_4f_moments": "none"}, "notes_on_the_results": {"notes": ["VASP then ran HSE06 on four of the defect's structures and on the perfect cell, with the atoms held. Those are the states that were stable in r²SCAN or might become so, and the hybrid hasn't tested any other charge. The valence-band top is the perfect cell's highest level, moved by r²SCAN's step from its k-point to the true top, and the gap of 2.2 eV is HSE06's by our DFT code. The 4f electrons of Nd are held in the core, so any band edge, level or trapping that they would bring is left out.", "As the Fermi level rises through the gap, the defect's charge goes from +1 to −1. (+1/−1) lies 1.03 eV above the valence-band top and 1.13 eV below the conduction-band bottom. It takes more than one electron at once (negative U), and there the charge 0 lies 0.36 eV higher.", "Counting from the valence-band top, the study from r²SCAN's energies, in the same gap, has (+1/−1) at 0.93 eV.", "At a charge of −1, it has 4 Nd at 2.66 Å, 4 F at 2.93 Å and 4 S at 3.22 Å, where F had 4 Nd at 2.53 Å, 4 F at 2.79 Å and 4 S at 3.14 Å. At a charge of +1, it has 1 S at 2.11 Å, 3 Nd at 2.70 to 2.73 Å and 2 F at 2.72 Å, where F had 4 Nd at 2.53 Å and 4 F at 2.79 Å (of which 1 Nd is now 3.31 Å away and 2 F are now 3.24 Å away), and lies 0.7 Å off the site."], "on_the_method": {"known_error": "This sort of defect wasn't checked systematically, but donors' levels deeper than 0.1 eV were 0.3 eV from measured ones on average, and anion vacancies' 0.5 eV."}}, "run_times": {"this_property": ["Our DFT code, r²SCAN single point (6 atoms, 96 k-points): 5 s on 4 vCPUs (Intel Xeon).", "Our DFT code, HSE06 single point with band energies (6 atoms, 108 k-points, bands at 2 k-points): 45 s on 16 vCPUs (Intel Xeon).", "Our DFT code, r²SCAN single point with band energies (6 atoms, 216 k-points, bands at 4 k-points): 6 s on 4 vCPUs (Intel Xeon).", "Our DFT code, r²SCAN DFPT Γ-point phonons, permittivity and Born charges with their ground state (6 atoms, 128 k-points, 128-point k-mesh for the field's response in a reduced basis, 1,008-point k-mesh for the sum of the electric susceptibility): 4.0 min on 4 vCPUs (Intel Xeon).", "pydefect, finite-size charge corrections, 15 runs: 1 to 3 s each on 4 vCPUs (AMD EPYC), summing to 31 s.", "Its runs, timed or not, include those on the perfect crystal, and the semilocal search for the defect's structures."]}}